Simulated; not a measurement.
{"material": "bilayer GeBi₂Te₄", "family": "van der Waals bilayers", "design": {"layer": "GeBi2Te4"}, "joint": "bilayer GeBi₂Te₄", "method": "Two layers in vacuum, at 0 K, with their atoms and lattice relaxed in r²SCAN+rVV10 (PAW, 500 eV, and 700 eV for the lattice). They are also pressed up to 1.2 Å closer and relaxed again, and the lower minimum is kept. Stiffnesses are those between the layers' centres of mass, with each plane of atoms free to move as a whole, and that for shear is the mean of two directions. The parted layers keep the joint's lattice. Where a crystal has two unlike gaps that alternate, only one is calculated. Band gaps are found on a k-mesh, where any spin–orbit shift is r²SCAN's, and any shift to HSE06 is interpolated from a mesh that may be coarser. Energies and forces have no spin–orbit coupling or dipole correction. No other stacking, magnetic order or charge-density wave is sought.", "check_against_measurements": {"summary": "Against the shear modes of few-layer graphene, hBN and 18 stacks of chalcogenides, measured by Raman scattering or pump and probe, the mean shear stiffness was 38% off in a change between two of them, and it met the check's bar only without Bi₂Te₃ (Zhao et al., 2014), which had been set aside beforehand. It was too low in every case, and by 26 to 62% in the tellurides, among them MnBi₂Te₄ (Bartram et al., 2022), the only magnet or ternary, and one crystal's softer direction was threefold off (Froehlicher et al., 2017). Against breathing modes the normal stiffness was too low in 17 of 20 crystals, and most of its error is from Bi₂Te₃ and MnBi₂Te₄, whose measurements others contradict. The gap was 0.15 Å wider on average than 26 bulk crystals' (Crystallography Open Database), or 0.08 Å without the four whose outermost atoms are pnictogens. The work of separation missed its bar, and at 0.19 J/m² off in a change did no better than predicting none.", "properties": {"shear stiffness": {"bar": "met", "least_change_taken_as_resolved": "40%"}, "normal stiffness": {"bar": "missed, with an error in a change of 76% on all 20 crystals, against a bar of 28%, and 104% for predicting no change", "least_change_taken_as_resolved": "80%"}, "gap between the layers": {"bar": "missed, with an error in a change of 0.33 Å, against a bar of 0.15, and 0.64 for predicting no change", "least_change_taken_as_resolved": "0.35 Å"}}, "failed": {"work of separation": "an error in a change of 0.19 J/m², against a bar of 0.10 and 0.19 for predicting no change"}}, "start": "The layers began as they lie in a library's structure of the crystal, which a learned potential had relaxed. Their gap began at 3.26 Å. Once relaxed, they were pressed 1.2 Å closer and relaxed again, which led to the same energy, within 0.002 J/m².", "spins": "The calculation has no spin polarisation.", "k_mesh": [14, 14], "values": {"normal_stiffness_GPa_per_nm": 31.3, "breathing_mode_per_cm": 13.0, "breathing_mode_share_of_rigid_motion": 0.98, "shear_stiffness_GPa_per_nm": 13.9, "shear_modes_per_cm": [8.7, 8.7], "gap_between_outermost_nuclei_angstrom": 3.012, "nearest_atoms": "Te–Te", "nearest_distance_angstrom": 3.91, "work_of_separation_J_per_m2": 0.311, "rigid_pull_angstrom_and_J_per_m2": [[-0.3585, 0.0316], [-0.1785, 0.0069], [0.0015, 0.0], [0.1815, 0.0055], [0.3615, 0.0192], [0.5415, 0.0378], [0.7215, 0.0592], [0.9015, 0.0815], [1.0815, 0.1035]], "one_layer_as_it_lies_in_the_joint": {"method": "HSE06 plus r²SCAN's spin–orbit shift", "band_gap_eV": 0.63}, "bilayer": {"method": "HSE06 plus r²SCAN's spin–orbit shift; so small a gap may close between the mesh's points", "band_gap_eV": 0.24}}, "structure_before_relaxing": {"lattice_angstrom": [[4.359, 0.0, 0.0], [-2.1795, 3.775, 0.0], [0.0, 0.0, 43.2]], "symbols": ["Ge", "Te", "Te", "Bi", "Bi", "Te", "Te", "Ge", "Te", "Te", "Bi", "Bi", "Te", "Te"], "positions_angstrom": [[0.0, 0.0, 14.467], [0.0, 2.517, 12.805], [2.18, 1.258, 16.13], [2.18, 1.258, 10.704], [0.0, 2.517, 18.231], [0.0, 0.0, 8.965], [0.0, 0.0, 19.969], [2.18, 1.258, 28.733], [0.0, 0.0, 27.07], [0.0, 2.517, 30.395], [0.0, 2.517, 24.969], [0.0, 0.0, 32.496], [2.18, 1.258, 23.231], [2.18, 1.258, 34.235]], "layer": [0, 0, 0, 0, 0, 0, 0, 1, 1, 1, 1, 1, 1, 1]}, "structure": {"lattice_angstrom": [[4.3271, 0.0, 0.0], [-2.1636, 3.7474, 0.0], [0.0, 0.0, 43.2]], "symbols": ["Ge", "Te", "Te", "Bi", "Bi", "Te", "Te", "Ge", "Te", "Te", "Bi", "Bi", "Te", "Te"], "positions_angstrom": [[0.0, 0.0, 14.599], [0.0, 2.498, 12.946], [2.164, 1.249, 16.251], [2.164, 1.249, 10.845], [0.0, 2.498, 18.348], [0.0, 0.0, 9.108], [0.0, 0.0, 20.093], [2.164, 1.249, 28.6], [0.0, 0.0, 26.947], [0.0, 2.498, 30.253], [0.0, 2.498, 24.85], [0.0, 0.0, 32.354], [2.164, 1.249, 23.105], [2.164, 1.249, 34.09]], "layer": [0, 0, 0, 0, 0, 0, 0, 1, 1, 1, 1, 1, 1, 1]}, "run_times": ["r²SCAN+rVV10 relaxation of the lattice in the DFT code, 2 runs (14 atoms): 144 to 179 s each on 16 vCPUs (AMD EPYC, Intel Xeon).", "r²SCAN+rVV10 relaxation, 3 runs (7 to 14 atoms): 14 to 40 s each on 16 vCPUs (AMD EPYC, Intel Xeon).", "r²SCAN+rVV10 single points, 9 runs (14 atoms): 163 to 794 s each on 16 vCPUs (AMD EPYC, Intel Xeon).", "r²SCAN+rVV10 band edges, 4 runs (7 to 14 atoms): 11 to 33 s each on 16 vCPUs (AMD EPYC, Intel Xeon).", "r²SCAN spin–orbit band edges (7 atoms): 36 s on 16 vCPUs (AMD EPYC).", "HSE06 band edges, 2 runs (7 to 14 atoms): 110 to 199 s each on 16 vCPUs (AMD EPYC, Intel Xeon).", "r²SCAN spin–orbit band edges (14 atoms): 33 s on 60 vCPUs (AMD EPYC)."]}